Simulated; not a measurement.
{"formula": "RbPuH2Br8", "space_group": "P-1", "property": "orbital make-up of the electronic states", "method": {"name": "r²SCAN+rVV10, with Löwdin's projections of the states", "program": "our DFT code", "known_error": "In our tests on 61 crystals, our DFT code and VASP agreed within 0.05 eV on a centre and 1 point on a share nine times in ten, but another choice of orbitals often changes a share by 10 to 60% of itself, and typically moves a centre by 0.1 eV, or by 0.3 for an early metal's d and 0.7 for a metal's p."}, "notes": ["Our DFT code projects the states on free atoms' orbitals, made orthogonal by Löwdin's method, and our own script averages over energy, so counts and shares are approximate.", "A shell's centre is the mean energy of the middle 80% of its filled states, over all its element's atoms, and its marks are the means around their 10% and 90% points. Its count includes its share of the bonds, so a formally empty shell has one too.", "Energies are from the valence-band top, and states are counted down to −12 eV, or −17 for Rb 4p, Pu 6d and Br 4p. A shell may have gaps between its marks, so its centre is a mean and needn't be a level. Weight in a distant band can pull a mark far out, and the centre too.", "In reality the 5f states of Pu are much changed by spin–orbit coupling and by correlation, which are left out, so their figures are only a rough guide.", "The shares of the highest filled and the lowest empty state are means over any states that are degenerate with them. Those within 0.3 eV can differ, since a flatter band nearby can outweigh that state.", "The rest of the states lies in shells that aren't named, such as most elements' outer s, or in no orbital, as between the atoms. Most metals' empty p shells aren't projected on, so their neighbours' counts and shares take in part of that weight.", "The d shell of Pu is wide enough to take in part of the neighbours' states, so its weight in the filled states can be too high.", "These states are calculated without spin–orbit coupling, which would split Br 4p and Rb 4p.", "The remaining notes are on the crystal's structure and ground state.", "A partly filled 5f shell has several states in r²SCAN, and a calculation can end in one that is up to 0.1 eV per atom above the lowest, with another gap and another ranking of the magnetic orders.", "r²SCAN puts the filled 5f levels of plutonium too high and the empty ones too low, so the real gap may be much wider than r²SCAN's, as it was by 1.5 to 2 eV in our tests of three dioxides.", "r²SCAN+rVV10 can choose the wrong magnetic order, or give one to a crystal that really has none."], "caution": "The crystal's structure or ground state is in some doubt; see the notes after the results.", "structure": {"cell": {"a": 6.643, "b": 8.14, "c": 6.852, "alpha": 85.95, "beta": 98.77, "gamma": 101.56}, "sites": [["Rb", "1a", 0, 0, 0], ["Pu", "1e", 0.5, 0.5, 0], ["H", "2i", 0.3768, 0.8124, 0.6033], ["Br", "2i", 0.2, 0.8956, 0.5572], ["Br", "2i", 0.1275, 0.4331, 0.7857], ["Br", "2i", 0.4245, 0.7854, 0.1184], ["Br", "2i", 0.3453, 0.324, 0.3114]], "relaxed_in": "r²SCAN+rVV10", "starting_structure": "a calculated one from the Alexandria database"}, "values": {"filled_shells": {"Rb 4p": {"electrons_per_atom": 6.0, "centre_eV": -9.33, "lower_mark_eV": -9.4, "upper_mark_eV": -9.3}, "Pu 6d": {"electrons_per_atom": 2.5, "centre_eV": null, "lower_mark_eV": null, "upper_mark_eV": -1.4}, "Pu 5f": {"electrons_per_atom": 4.9, "centre_eV": -1.37, "lower_mark_eV": -1.9, "upper_mark_eV": -0.4}, "H 1s": {"electrons_per_atom": 0.5, "centre_eV": -4.78, "lower_mark_eV": -5.2, "upper_mark_eV": -4.4}, "Br 4p": {"electrons_per_atom": 5.2, "centre_eV": -1.35, "lower_mark_eV": -3.1, "upper_mark_eV": -0.3}}, "shares_within_0.3_eV_of_the_valence_band_top_percent": {"Br 4p": 93, "Pu 5f": 6, "the rest": 1}, "shares_within_0.3_eV_of_the_conduction_band_bottom_percent": {"Pu 5f": 67, "Br 4p": 32, "the rest": 2}, "shares_of_the_highest_filled_state_percent": {"Br 4p": 99, "Pu 6d": 1, "the rest": 1}, "shares_of_the_lowest_empty_state_percent": {"Pu 5f": 99, "Br 4p": 1, "the rest": 1}}, "ground_state": {"method": "r²SCAN+rVV10", "program": "our DFT code", "energy_above_hull_meV_per_atom": 44, "magnetic_order": "antiferromagnetic"}, "notes_on_the_results": {"notes": ["Part of Pu 6d lies far down, among the s bands, which pull its lower mark down to −13.7 eV, and can pull its centre too, which comes out at −4.40 eV, so neither is given as a value.", "The highest energy at which Rb 4p holds most of the states is −9.31 eV, and the next band begins 4.05 eV above that.", "The remaining notes are on the crystal's structure and ground state.", "The crystal's relaxation moved far from the starting structure.", "The crystal's strongest bonds, judged by their lengths, formed layers before its relaxation, and now form a three-dimensional network.", "The ground state's moments on plutonium are the spins alone, without the orbital moments that spin–orbit coupling brings. The real moments on plutonium, and their order, may be quite different, or they may vanish."]}, "run_times": {"this_property": ["Our DFT code, r²SCAN+rVV10 single point with density of states (24 atoms, 48 k-points, 294-point k-mesh for the density of states, spin-polarised): 4.4 min on 16 vCPUs (Intel Xeon)."]}}